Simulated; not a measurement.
{"material": "I4/mcm W₅Si₃(100) on Pm-3m FeNi₃(100)", "family": "joints between two conductors", "design": {"substrate": "FeNi3", "film": "W5Si3", "fit": 1}, "method": "One abrupt interface between two stoichiometric slabs in vacuum, at 0 K, with the film strained to the substrate. Indices are on the axes of each space group's standard setting. Each crystal was relaxed beforehand in r²SCAN+rVV10 in VASP. The learned potential PET-MAD ranked its faces and endings, and with D3 chose the arrangement, and but for magnetic metals and some other magnets set the film's thinning and inner displacements and each slab's far face, which DFT holds as they are. r²SCAN+rVV10 in our DFT code (PAW, 480 eV, dipole correction) relaxed up to 6 Å on each side of the interface, and the same atoms of each slab alone, for up to three pairs of endings. The values are those of the pair with the highest work of separation less the cost of its two cuts, which is the potential's less what the bare slabs gain in DFT.", "check_against_measurements": {"summary": "The works were compared with published values for 30 pairs. The 6 pairs of solid elements, whose values rest on estimated surface energies, were 0.27 J/m² off (root mean square), but the 24 of a metal on a carbide, nitride or boride, mostly measured as liquid drops and then raised by 28% (the median by which the solid metals' calculated surface energies exceed their liquids' measured surface tensions), were 1.3 J/m² too high on average, and their differences hardly beat predicting none (1.15 against 1.26 J/m²). The work functions of 41 faces, nearly all of elements, were 0.31 eV off, and 0.11 eV too low on average. Works between other compounds, and the distance, are unchecked. About a fifth of the library was added after this comparison: most of its magnets, ordered alloys and semimetals, every crystal of over 24 atoms, and those with Pr, Nd or a noble gas.", "properties": {"work of separation": {"bar": "missed, with an error in a change of 1.18 J/m², against a bar of 0.45 and 1.44 for predicting no change", "least_change_taken_as_resolved": "1.45 J/m²"}, "contact potential": {"bar": "missed, with an error in a change of 0.41 eV, against a bar of 0.30 and 0.82 for predicting no change", "least_change_taken_as_resolved": "0.45 eV"}}}, "warnings": ["Nothing tests whether the two crystals would react, or whether this interface could be grown. Other faces, endings or oxygen contents can give very different values."], "substrate": {"formula": "FeNi3", "space_group": "Pm-3m", "lattice_lengths_A": [3.505, 3.505, 3.505], "face": "(100)", "cells_in_the_ending": 1, "outer_planes_before_relaxing": "Ni₂, FeNi at 1.8 Å", "bare_work_function_eV": 4.79}, "film": {"formula": "W5Si3", "space_group": "I4/mcm", "lattice_lengths_A": [9.595, 9.595, 4.925], "face": "(100)", "cells_in_the_ending": 1, "outer_planes_before_relaxing": "W₂, Si₂ at 1.0 Å, W₂ at 1.9 Å, W₂Si₂ at 2.7 Å", "note": "The lattice lengths are the unstrained crystal's, and the bare levels the strained film's.", "bare_work_function_eV": 4.44}, "fit": "1 cell of W₅Si₃(100) on 4 of FeNi₃(100), with [001] along [011], in 49.1 Å² and 112 atoms; the film is strained by +3.3% and +0.6% in the plane and −1.2% along its normal", "values": {"work_of_separation_J_per_m2": 3.72, "shortest_distance_across_A": 2.36, "contact_potential_eV": -0.35}, "standard_errors": {}, "definitions": {"work_of_separation_J_per_m2": "The energy to part the interface into two relaxed slabs, with the film still strained.", "shortest_distance_across_A": "The shortest distance between an atom of the substrate and one of the film.", "contact_potential_eV": "The film's work function less the substrate's, on the bare faces that join."}, "search": ["the learned potential PET-MAD, with D3's dispersion, relaxed 32 placings of 2 pairs of endings, and has a work of separation of 3.40 J/m² for this one", "FeNi₃ ends, before relaxing and in one cell of its face, in Ni₂, FeNi at 1.8 Å", "W₅Si₃ ends, before relaxing and in one cell of its face, in W₂, Si₂ at 1.0 Å, W₂ at 1.9 Å, W₂Si₂ at 2.7 Å", "the potential has no spin, and was given Cr in place of Fe", "in the search, ferromagnetic FeNi₃ kept its bulk's structure throughout"], "other_endings": ["in the same DFT with FeNi₃ ending in FeNi, Ni₂ at 1.8 Å, which ranks 0.36 J/m² behind: contact potential −0.41 eV and work of separation 3.38 J/m² (its joined cell's furthest atom, of W, moved 0.39 Å)"], "bonding": "shortest distance across 2.36 Å (Si–Ni, the film's atom first); contacts within 1.17 times their covalent radii and 0.7 Å of both atoms' shortest: Si–Ni 8.1 per nm² at 2.36 Å, W–Ni 16.3 per nm² at 2.44–2.56 Å", "structure": {"cell_A": [[3.505, 3.505, 0.0], [-7.009, 7.009, 0.0], [0.0, 0.0, 43.2]], "symbols": "Fe Ni Ni Ni Fe Ni Ni Ni Fe Ni Ni Ni Fe Ni Ni Ni Fe Ni Ni Ni Fe Ni Ni Ni Fe Ni Ni Ni Fe Ni Ni Ni Fe Ni Ni Ni Fe Ni Ni Ni Fe Ni Ni Ni Fe Ni Ni Ni Fe Ni Ni Ni Fe Ni Ni Ni Fe Ni Ni Ni Fe Ni Ni Ni W W Si Si W W W W Si Si W W Si Si W W W W Si Si W W W W Si Si W W Si Si W W W W Si Si W W W W Si Si W W Si Si W W", "substrate_atoms": 64, "positions_from_the_learned_potential_A": [[-3.5, 3.5, 7.59], [-1.75, 5.26, 7.59], [-3.5, 5.26, 9.34], [-1.75, 3.5, 9.34], [-3.5, 3.5, 11.09], [-1.75, 5.26, 11.09], [-3.5, 5.26, 12.84], [-1.75, 3.5, 12.84], [-3.5, 3.5, 14.59], [-1.75, 5.26, 14.59], [-3.5, 5.26, 16.35], [-1.75, 3.5, 16.35], [-3.5, 3.5, 18.1], [-1.75, 5.26, 18.1], [-3.5, 5.26, 19.85], [-1.75, 3.5, 19.85], [-3.5, 7.01, 7.59], [-5.26, 5.26, 7.59], [-3.5, 8.76, 9.34], [-1.75, 7.01, 9.34], [-3.5, 7.01, 11.09], [-5.26, 5.26, 11.09], [-3.5, 8.76, 12.84], [-1.75, 7.01, 12.84], [-3.5, 7.01, 14.59], [-5.26, 5.26, 14.59], [-3.5, 8.76, 16.35], [-1.75, 7.01, 16.35], [-3.5, 7.01, 18.1], [-5.26, 5.26, 18.1], [-3.5, 8.76, 19.85], [-1.75, 7.01, 19.85], [0.0, 0.0, 7.59], [1.75, 1.75, 7.59], [0.0, 1.75, 9.34], [-5.26, 7.01, 9.34], [0.0, 0.0, 11.09], [1.75, 1.75, 11.09], [0.0, 1.75, 12.84], [-5.26, 7.01, 12.84], [0.0, 0.0, 14.59], [1.75, 1.75, 14.59], [0.0, 1.75, 16.35], [-5.26, 7.01, 16.35], [0.0, 0.0, 18.1], [1.75, 1.75, 18.1], [0.0, 1.75, 19.85], [-5.26, 7.01, 19.85], [0.0, 3.5, 7.59], [1.75, 5.26, 7.59], [-0.0, 5.26, 9.34], [1.75, 3.5, 9.34], [0.0, 3.5, 11.09], [1.75, 5.26, 11.09], [-0.0, 5.26, 12.84], [1.75, 3.5, 12.84], [0.0, 3.5, 14.59], [1.75, 5.26, 14.59], [-0.0, 5.26, 16.35], [1.75, 3.5, 16.35], [0.0, 3.5, 18.1], [1.75, 5.26, 18.1], [-0.0, 5.26, 19.85], [1.75, 3.5, 19.85], [-3.08, 6.59, 35.61], [-3.93, 3.94, 35.61], [-2.16, 9.16, 35.0], [-1.35, 4.85, 35.0], [1.01, 6.0, 33.98], [-4.52, 8.02, 33.98], [-1.76, 7.01, 33.26], [-3.5, 5.25, 33.26], [1.75, 3.5, 33.59], [-0.01, 1.75, 33.6], [-2.83, 9.84, 32.66], [-0.68, 4.18, 32.66], [0.31, 6.69, 31.69], [-3.82, 7.32, 31.69], [-1.37, 1.37, 31.28], [1.36, 2.14, 31.28], [-2.07, 5.58, 30.71], [-4.94, 4.94, 30.71], [-0.3, 3.8, 30.2], [-3.22, 10.21, 30.2], [-4.2, 7.7, 29.3], [-2.82, 2.82, 29.3], [-0.01, 1.75, 28.61], [1.75, 3.5, 28.6], [-3.51, 5.26, 28.6], [-1.76, 7.01, 28.61], [-1.07, 4.58, 27.91], [-2.44, 9.45, 27.9], [-4.97, 8.47, 27.0], [1.46, 5.55, 27.0], [-3.19, 6.7, 26.5], [-0.32, 7.33, 26.51], [3.12, 3.88, 25.95], [0.38, 3.13, 25.95], [-2.07, 9.06, 25.51], [-1.45, 4.95, 25.51], [-2.43, 2.43, 24.54], [-4.58, 8.09, 24.54], [-1.75, 7.0, 23.93], [-3.51, 5.26, 23.93], [1.75, 3.51, 23.64], [-0.0, 1.75, 23.64], [-2.84, 9.85, 23.27], [-0.67, 4.17, 23.28], [-3.1, 3.1, 22.08], [-3.91, 7.41, 22.08], [-2.01, 5.52, 21.64], [-4.99, 5.0, 21.64]], "relaxed_positions_A": [[-3.5, 3.5, 7.59], [-1.75, 5.26, 7.59], [-3.5, 5.26, 9.34], [-1.75, 3.5, 9.34], [-3.5, 3.5, 11.09], [-1.75, 5.26, 11.09], [-3.5, 5.26, 12.84], [-1.75, 3.5, 12.84], [-3.5, 3.5, 14.59], [-1.75, 5.26, 14.59], [-3.5, 5.26, 16.38], [-1.71, 3.47, 16.33], [-3.39, 3.39, 18.06], [-1.65, 5.16, 18.02], [-3.5, 5.26, 19.44], [-1.76, 3.49, 20.04], [-3.5, 7.01, 7.59], [-5.26, 5.26, 7.59], [-3.5, 8.76, 9.34], [-1.75, 7.01, 9.34], [-3.5, 7.01, 11.09], [-5.26, 5.26, 11.09], [-3.5, 8.76, 12.84], [-1.75, 7.01, 12.84], [-3.5, 7.01, 14.59], [-5.26, 5.26, 14.59], [-3.54, 8.8, 16.33], [-1.75, 7.01, 16.38], [-3.62, 7.12, 18.06], [-5.36, 5.36, 18.02], [-3.52, 8.76, 20.04], [-1.75, 7.01, 19.44], [0.0, 0.0, 7.59], [1.75, 1.75, 7.59], [0.0, 1.75, 9.34], [-5.26, 7.01, 9.34], [0.0, 0.0, 11.09], [1.75, 1.75, 11.09], [0.0, 1.75, 12.84], [-5.26, 7.01, 12.84], [0.0, 0.0, 14.59], [1.75, 1.75, 14.59], [-0.0, 1.75, 16.39], [-5.3, 7.05, 16.33], [-0.01, 0.01, 18.27], [1.72, 1.78, 18.2], [-0.0, 1.75, 20.0], [-5.25, 7.03, 20.04], [0.0, 3.5, 7.59], [1.75, 5.26, 7.59], [0.0, 5.26, 9.34], [1.75, 3.5, 9.34], [0.0, 3.5, 11.09], [1.75, 5.26, 11.09], [0.0, 5.26, 12.84], [1.75, 3.5, 12.84], [0.0, 3.5, 14.59], [1.75, 5.26, 14.59], [0.04, 5.22, 16.33], [1.75, 3.5, 16.39], [0.01, 3.49, 18.27], [1.78, 5.23, 18.2], [0.02, 5.26, 20.04], [1.75, 3.5, 20.0], [-3.08, 6.59, 35.39], [-3.92, 3.94, 35.39], [-2.15, 9.16, 34.78], [-1.35, 4.85, 34.78], [1.01, 6.0, 33.75], [-4.52, 8.02, 33.75], [-1.75, 7.01, 33.04], [-3.5, 5.25, 33.03], [1.75, 3.5, 33.37], [-0.0, 1.75, 33.37], [-2.83, 9.84, 32.43], [-0.68, 4.18, 32.43], [0.31, 6.69, 31.46], [-3.82, 7.32, 31.46], [-1.37, 1.37, 31.05], [1.36, 2.14, 31.05], [-2.07, 5.58, 30.48], [-4.93, 4.94, 30.49], [-0.3, 3.8, 29.97], [-3.21, 10.21, 29.97], [-4.19, 7.7, 29.08], [-2.82, 2.82, 29.08], [-0.0, 1.75, 28.38], [1.75, 3.5, 28.38], [-3.51, 5.26, 28.38], [-1.76, 7.01, 28.38], [-1.06, 4.58, 27.68], [-2.44, 9.45, 27.67], [-4.97, 8.46, 26.8], [1.46, 5.55, 26.8], [-3.18, 6.69, 26.27], [-0.32, 7.33, 26.27], [3.11, 3.89, 25.73], [0.39, 3.12, 25.73], [-2.08, 9.09, 25.25], [-1.42, 4.93, 25.26], [-2.43, 2.43, 24.36], [-4.58, 8.08, 24.36], [-1.75, 7.01, 23.72], [-3.51, 5.26, 23.72], [1.75, 3.51, 23.37], [-0.0, 1.75, 23.37], [-2.84, 9.85, 22.96], [-0.67, 4.17, 22.97], [-3.05, 3.05, 21.97], [-3.96, 7.46, 21.97], [-2.12, 5.62, 21.41], [-4.89, 4.89, 21.41]], "largest_force_eV_per_A": 0.051}, "run_times": ["structure search with the learned potential PET-MAD and D3 (112 atoms): 163 s on 16 vCPUs (AMD EPYC).", "r²SCAN+rVV10 relaxation of a slab in our DFT code, 5 runs (48 to 112 atoms): 80 to 1,930 s each on 16 vCPUs (AMD EPYC, Intel Xeon).", "r²SCAN+rVV10 single point of a slab in our DFT code, 2 runs (112 atoms): 847 to 1,093 s each on 60 vCPUs (AMD EPYC).", "r²SCAN+rVV10 single point of a slab in our DFT code, 3 runs (48 to 64 atoms): 70 to 303 s each on 16 vCPUs (AMD EPYC, Intel Xeon)."]}